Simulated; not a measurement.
{"formula": "V3O5", "space_group": "C2/c", "property": "surface energy and work function", "of": {"face": "(1 3 2)", "termination": "V3O5, with V3O5 at 1.42 Å beneath it as cut"}, "method": {"name": "r²SCAN on a slab", "program": "dft", "known_error": "In our r²SCAN tests on four faces of Fe and Ni, work functions were 0.25 to 1.0 eV too low, and Fe's mean surface energy matched measurement; other magnets' are untested."}, "notes": ["The slab was started in the crystal's magnetic order, and no other was tried at the face.", "The surface stress is rough: in our test on one face of a metal, it went from 0.8 to 1.9 N/m with the mesh and the thickness.", "The moments are sizes, for each element's outermost atoms, however deep those lie. Each is within a sphere whose radius is about 0.4 of its atom's shortest bond, so a change in that bond at the face changes the value by that alone.", "The cut breaks 21.1 V–O (1.82 to 2.13 Å) bonds per nm², for the two new faces together.", "The slab's atoms weren't shaken in DFT, so any distortion that orders the orbitals at the face may have been missed. In our tests with a U on six faces whose ions have a choice of orbitals, shaking lowered two surface energies, by 12 and 23%.", "The slab is bare and stoichiometric. A learned potential (PET-OMat) chose its cut and starting positions, from which r²SCAN relaxed it, with its middle held. A reconstruction may have been missed, and no other thickness was tried.", "The remaining notes are on the crystal's structure and ground state.", "Without a U, r²SCAN can turn an insulating oxide or halide with moments into a metal.", "r²SCAN can give a metal moments that are too large, or that the real one lacks, and can choose the wrong order."], "caution": "Some of these results are doubtful; see the notes after them.", "values": {"surface_energy_J_per_m2": 1.66, "work_function_eV": 4.62, "tensile_surface_stress_averaged_over_directions_N_per_m": 0.3, "outer_atoms_move_out_from_slab_middle_A": {"O": {"least": -0.01, "greatest": 0.97}, "V": {"least": -0.21, "greatest": -0.07}}, "moment_within_spheres_of_topmost_atoms_μB": {"V": {"least": 0.96, "greatest": 1.3}}, "their_moment_within_spheres_in_the_crystal_μB": {"V": 1.23}}, "structure": {"cell": {"a": 10.032, "b": 4.971, "c": 7.003, "beta": 112.23}, "sites": [["V", "4a", 0, 0, 0], ["V", "8f", 0.1296, 0.4954, 0.2205], ["O", "4e", 0, 0.8054, 0.25], ["O", "8f", 0.0809, 0.3413, 0.4443], ["O", "8f", 0.1935, 0.1491, 0.1627]], "relaxed_in": "r²SCAN", "starting_structure": "a calculated one from the Materials Project", "slab": {"atoms": 128, "thickness_A": 11.4, "surface_cell": {"a": 10.34, "b": 11.01, "gamma": 88.9}}}, "ground_state": {"method": "r²SCAN", "program": "dft", "energy_above_hull_meV_per_atom": 0, "magnetic_order": "ferromagnetic"}, "notes_on_the_results": {"notes": ["Relaxing moves O atoms by up to 1.5 Å, so the values are of a face that has rearranged, and may no longer end as it was cut.", "In r²SCAN+U (U = 1 eV on V) the crystal has a gap of 0.51 eV. Here it's relaxed and cut without the U, since our slabs can't be started from the orbitals that it fills with one. The slab's d or f electrons may still have settled in other orbitals than the crystal's, which isn't checked directly."]}, "run_times": {"this_property": ["The learned potential PET-OMat, first guess at the structure, which DFT may not use (16 atoms): 13 s on 4 vCPUs (Intel Xeon).", "The learned potential PET-OMat, screening and relaxations of candidate slabs, 5 runs: from 7 s (at most 96 atoms) to 4.9 min (at most 96 atoms, 14 faces) on 16 vCPUs (Intel Xeon), summing to 11 min.", "r²SCAN relaxation in a fixed cell, 3 runs (spin-polarised, cell with vacuum): from 19 min (32 atoms, 56 k-points, 12 steps) to 66 min (64 atoms, 32 k-points, 8 steps) on 16 vCPUs (Intel Xeon), summing to 2.4 h.", "r²SCAN relaxation in a fixed cell (128 atoms, 16 k-points, spin-polarised, cell with vacuum, 16 steps): 2.2 h on 32 vCPUs (AMD EPYC).", "r²SCAN single point, 6 runs (spin-polarised): from 1.8 min (16 atoms, 1,100 k-points) to 20 min (64 atoms, 66 k-points, cell with vacuum) on 16 vCPUs, summing to 54 min.", "r²SCAN single point (128 atoms, 30 k-points, spin-polarised, cell with vacuum): 27 min on 32 vCPUs (Intel Xeon).", "Together these used 139 vCPU-hours.", "These runs were for 4 cuts of its faces together."]}}